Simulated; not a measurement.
{"step": "Ti(NH2)Br4* → Ti(NH2)Br3* + Br*", "face": "TiN(100)", "about": "Part of a network of reactions for the thermal atomic layer deposition of TiN on itself. The slab was cut from the crystal at rev-vdW-DF2's lattice (a = 4.230 Å), and is 6.4 Å thick, with its lowest 50% of atoms held and N and Ti outermost. In rev-vdW-DF2 it had the lowest surface energy of 6 endings with the film's own formula, of 6 low-index faces that aren't polar, each in its smallest cell. In rev-vdW-DF2's tests of this slab with Cl, CO and an adatom, a finer k-mesh than the energies' moved an energy of adsorption by up to 0.03 eV (1.4%), a wider cell (where the site was the same) by 0.010 eV (0.5%), and more held layers by 0.12 eV (6.2%), where the percentages are of those energies' mean size. Its low work function can bring the program's warning of density in the vacuum, but 7.5 Å more vacuum moved the energies of NH₃, NH₂ and Br by under 0.001 eV (0.1% of their binding). Vibrations are taken on a rigid slab, so by the reduced mass the stretch of a bond to one of its N, other than H's, can be a quarter or more too low.", "method": "Plane-wave PAW DFT in our DFT code. rev-vdW-DF2 made the structures and vibrations, from starts that learned potentials proposed, and r²SCAN+rVV10, optB88-vdW and RPBE are single points on those structures. optB88-vdW is close kin to rev-vdW-DF2, so their agreement shows little, and RPBE has no dispersion, so it binds large fragments too weakly. A star marks what is adsorbed. Each fragment is alone in its cell on a clean face, where a film that grows is crowded and rough. Energies are electronic, with no zero-point energy unless they say so. The slab is Ti48N48, with its lowest 48 atoms held, in a cell of 1.07 nm² by 25 Å, with a dipole correction. Its k-mesh is 2×2 shifted for structures and 3×3 for energies, which are extrapolated from a Gaussian smearing of 0.2 eV. Each energy had a search for lower electronic states. rev-vdW-DF2's also tested for a magnet, and the other methods have spin only where it found one. Wavenumbers are with the slab held still, so by the reduced mass the stretch of a bond to one of its atoms is too low, by up to about half where that atom is much the lighter. Reactants and products are each at their lowest found, and apart, from runs that aren't among those timed here. Atoms count as bonded within 1.22 times the sum of their covalent radii plus 0.1 Å, and hollows of different stacking aren't told apart.", "search": "The learned potential PET-MAD began 18 scans and 40 guesses with the bonds half made, and refined the lowest, which it also tried at 24 other places. Another learned potential climbed from 32 copies of the lowest tops. DFT tried 2 of the lowest paths, and a lower one may exist. Moves between sites and conformers are taken to be faster than the step. One calculator jumped between all these structures, which is the likely cause of any warning on its trajectory's energy.", "known_errors": ["Against 15 barriers of small molecules on Ru, Rh, Ir and NiAl, derived from measurements (three are those of functionals that match molecular beams, one of them RPBE), the mean absolute error was 0.41 eV (46% of the mean size) in rev-vdW-DF2, 0.50 (55%) in r²SCAN+rVV10, 0.35 (39%) in optB88-vdW and 0.16 (18%) in RPBE. On average rev-vdW-DF2 put the 7 from the gas 0.56 eV (77%) too low, the 5 splittings on the surface 0.29 eV (31%) too low and the 3 recombinations 0.28 eV (22%) too high. In rev-vdW-DF2, 29 differences between them of over 0.2 eV (0.87 on average) were 58% off, and 86% had the right sign. So rev-vdW-DF2 missed our pass mark (0.2 eV and 25%, with differences under 50% off and 85% right in sign). RPBE met it. Trends between faces are barely tested. No measured case had a halogen, a precursor or a large ligand, or was on Mo or a silicide.", "In all 26 whole reactions that were checked against tabulated enthalpies (of metal halides, carbonyls and RuO₄), all four methods put the way from the gaseous precursor to the film too far uphill, by a mean 1.6 to 1.9 eV a molecule (47% to 57% of the mean size). Their spread doesn't show this error, and how it's shared among the steps is unknown.", "A random 162 steps were searched again on PET-MAD alone, about three times as hard and from another seed. In rev-vdW-DF2 its top was over 0.1 eV lower (about 14% of a typical barrier) in 24, and that much higher in 11. Only 10 of the lower ones were converged saddles that lead to the products, and those were at most 0.5 eV lower.", "As a test of the program alone, VASP made r²SCAN+rVV10 single points on the same structures for 1099 steps of smaller fragments without spin. Its barriers differed from our DFT code's by a mean 0.004 eV (0.6% of their mean size), and by at most 0.03."], "outcome": "The top is a saddle that was converged on DFT's forces, with a negative curvature along its mode. DFT relaxations from its two sides gave the structures before and after it. Those could stop at 0.05 eV/Å, so either may be a shelf and no true minimum.", "top_above_the_reactants_eV": {"rev-vdW-DF2": 0.49, "r²SCAN+rVV10": 0.53, "optB88-vdW": 0.47, "RPBE": 0.47, "range": "0.06 eV, 12% of their mean size (0.06 eV without RPBE)"}, "reaction_energy_eV": {"rev-vdW-DF2": -0.88, "r²SCAN+rVV10": -0.97, "optB88-vdW": -0.9, "RPBE": -0.88, "range": "0.09 eV, 10% of their mean size (0.09 eV without RPBE)", "signs": "agree"}, "rates": {"about": "By transition-state theory, at kT/h over the highest in free energy of the top and the two sides, with no tunnelling, diffusion or count of equivalent paths. Where two fragments meet, a constant is per site, and is to be multiplied by both coverages. The adsorbate's atoms vibrate harmonically on a rigid slab, with imaginary modes and those under 50 cm⁻¹ raised to that, which understates the entropy of what is loosely bound.", "°C": [200, 300, 400], "forward": {"rev-vdW-DF2_zero_point_change_to_the_top_eV": -0.01, "rev-vdW-DF2_prefactor_over_the_top_at_300_°C_per_s": "3.4e+12", "log10_rate_constant_per_s": {"rev-vdW-DF2": [7.4, 8.3, 8.9], "r²SCAN+rVV10": [7.0, 8.0, 8.6], "optB88-vdW": [7.6, 8.4, 9.0], "RPBE": [7.6, 8.5, 9.1], "range": [0.6, 0.5, 0.5], "range_without_RPBE": [0.6, 0.4, 0.4]}}, "backward": {"rev-vdW-DF2_zero_point_change_to_the_top_eV": -0.01, "rev-vdW-DF2_prefactor_over_the_top_at_300_°C_per_s": "2.7e+12", "log10_rate_constant_per_s": {"rev-vdW-DF2": [-2.0, 0.5, 2.3], "r²SCAN+rVV10": [-3.4, -0.6, 1.3], "optB88-vdW": [-2.1, 0.4, 2.2], "RPBE": [-1.8, 0.7, 2.5], "range": [1.6, 1.3, 1.2], "range_without_RPBE": [1.4, 1.1, 1.0]}}}, "in_rev-vdW-DF2": {"apart": {"Ti(NH2)Br4*": "Ti to 1 N and 4 Ti; Br to 1 Ti (×3); N to 1 Ti", "Ti(NH2)Br3*": "Ti to 1 N and 4 Ti; Br to 1 Ti (×3); N to 1 Ti", "Br*": "Br to 1 Ti"}, "along_the_path": {"before": {"eV_against_the_top_on_the_structures_mesh": -0.5, "parting_Ti1–Br5_Å": 2.57, "bonded": "Ti to 1 N and 4 Ti; Br to 1 Ti (×3); N to 1 Ti"}, "top": {"eV_against_the_top_on_the_structures_mesh": 0.0, "parting_Ti1–Br5_Å": 3.63, "bonded": "Ti to 1 N and 4 Ti; Br to 1 Ti (×2); Br to 2 Ti; N to 1 Ti"}, "after": {"eV_against_the_top_on_the_structures_mesh": -1.07, "parting_Ti1–Br5_Å": 5.37, "bonded": "Ti to 1 N and 4 Ti; Br to 1 Ti (×4); N to 1 Ti"}}, "at_the_top": {"bonds_to_the_slab_Å": {"Ti1–N(s)": [2.1], "Ti1–Ti(s)": [3.04, 3.12, 3.2, 3.2], "Br2–Ti(s)": [2.62], "Br4–Ti(s)": [2.65], "Br5–Ti(s)": [2.72, 3.0], "N6–Ti(s)": [2.1]}, "own_bonds_Å": {"Ti1–Br2": 2.6, "Ti1–Br3": 2.45, "Ti1–Br4": 2.48, "Ti1–N6": 2.07, "N6–H7": 1.03, "N6–H8": 1.02}, "bader_charge_e": -1.1, "bader_charges_e": {"Ti1": 1.72, "Br2": -0.6, "Br3": -0.54, "Br4": -0.55, "Br5": -0.62, "N6": -1.25, "H7": 0.38, "H8": 0.36}, "work_function_eV": {"clean": 3.17, "with_it": 5.11}, "d_band_centre_of_the_bonded_atoms_when_clean_eV": 0.79, "largest_move_of_a_slab_atom_Å": 0.19, "wavenumbers_cm-1": "17i 39 48 57 70 76 87 113 127 134 139 149 165 208 250 304 416 486 502 656 753 1467 3319 3414", "structure_Å": "Ti1 0.00 0.00 2.26; Br2 -2.56 -0.31 2.59; Br3 0.05 0.72 4.60; Br4 0.48 -2.40 2.61; Br5 0.45 3.60 2.41; N6 2.01 0.50 2.13; H7 2.14 1.42 2.55; H8 2.59 -0.16 2.66; Ti(s) 0.32 -2.12 -0.02; Ti(s) -0.50 2.17 -0.04; Ti(s) 2.02 0.42 0.03; Ti(s) -2.22 -0.42 -0.01; N(s) -0.10 0.02 0.16; Ti(s) 1.15 4.56 -0.03"}}, "run_times": ["a search for a fragment's poses with the learned potential PET-MAD (104 atoms): 344 s on 16 vCPUs (AMD EPYC).", "a search for a step's saddles with the learned potential PET-MAD (104 atoms): 312 s on 16 vCPUs (AMD EPYC).", "rev-vdW-DF2 search for a saddle and its ends in our DFT code, with the learned potential PET-MAD choosing the steps (104 atoms): 741 s on 16 vCPUs (AMD EPYC).", "rev-vdW-DF2 relaxation of a slab in our DFT code (96 atoms): 72 s on 16 vCPUs (Intel Xeon).", "rev-vdW-DF2 single point on a slab in our DFT code, with a search for lower electronic states, 3 runs (96 to 104 atoms): 53 to 339 s each on 16 vCPUs (AMD EPYC, Intel Xeon).", "r²SCAN+rVV10 single point on a slab in our DFT code, with a search for lower electronic states, 2 runs (96 to 104 atoms): 141 to 246 s each on 16 vCPUs (AMD EPYC).", "optB88-vdW single point on a slab in our DFT code, with a search for lower electronic states, 2 runs (96 to 104 atoms): 53 to 92 s each on 16 vCPUs (AMD EPYC).", "RPBE single point on a slab in our DFT code, with a search for lower electronic states, 2 runs (96 to 104 atoms): 46 to 125 s each on 16 vCPUs (AMD EPYC, Intel Xeon).", "searches for saddles and their ends with a learned potential, and not DFT (104 atoms): 25 s on one shared H100.", "rev-vdW-DF2 force constants of an adsorbate by finite differences in our DFT code, 2 runs (104 atoms): 321 to 560 s each on 16 vCPUs (AMD EPYC)."]}